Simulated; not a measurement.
{"step": "IrCp(CO)2* + O* → Ir(cyclo[CCHCHCHCH])(CO)2* + OH*", "covered_by": "O*, 12 in the cell, or 7.4 a nm²", "abbreviations": {"Cp": "cyclopentadienyl, C5H5"}, "face": "Ir(111)", "about": "Part of a network of reactions for the thermal atomic layer deposition of Ir on itself. The slab was cut from the crystal at rev-vdW-DF2's lattice (a = 3.859 Å), and is 11.1 Å thick, with its lowest 67% of atoms held. In rev-vdW-DF2's tests of this slab with Cl, CO and an adatom, a finer k-mesh than the energies' moved an energy of adsorption by up to 0.02 eV (1.0%), a wider cell (where the site was the same) by 0.05 eV (2.3%), and more held layers by 0.06 eV (2.9%), where the percentages are of those energies' mean size.", "method": "Plane-wave PAW DFT in our DFT code. rev-vdW-DF2 made the structures and vibrations, from starts that learned potentials proposed, and r²SCAN+rVV10, optB88-vdW and RPBE are single points on those structures. optB88-vdW is close kin to rev-vdW-DF2, so their agreement shows little. RPBE has no dispersion, so it binds large fragments too weakly, to the slab and to each other. A star marks what is adsorbed. Energies are electronic, with no zero-point energy unless they say so. PET-MAD ran with D3 dispersion. The slab is Ir150, with its lowest 100 atoms held, in a cell of 1.61 nm² by 30 Å, with a dipole correction. Its k-mesh is 2×2 shifted for structures and 3×3 shifted for energies, which are extrapolated from a Gaussian smearing of 0.2 eV. Each energy had a search for lower electronic states. rev-vdW-DF2's also tested for a magnet, and the other methods have spin only where it found one. In a bond or a structure the slab's atoms are marked (s) and the layer's (l), and z is from the slab's highest atom under the layer alone. Atoms count as bonded within 1.22 times the sum of their covalent radii plus 0.1 Å, and hollows of different stacking aren't told apart. Wavenumbers are with the slab held still, so by the reduced mass the stretch of a bond to one of its atoms is too low, by up to about half where that atom is much the lighter. The layer is held still too, so the stretch of a heavy atom's bond to one of its light atoms can be several times too low. The layer's copies are spectators, and whatever the equation names is added to them. Every structure has that same count, which stay whole on the slab but are arranged anew, and its energy is taken against the layer alone, as its own search arranged it, which needn't be the lowest way. What is added can squeeze the spectators into the rest of a small cell, which can cost more than on a wide face at this coverage. Only a metal atom that is added, bare or in a complex, may bond to spectators, and not if one of its ligands is their like. Any other bond to one counts as another species, and so as another step. Whether such a layer would form, or last at a process's temperature, isn't tested here. Each reactant and product is at its lowest found, in a cell of its own with the whole layer. But IrCp(CO)2* was sought by landing the free molecule, so a lower form may lie behind a barrier. A path may pass through such a form, and the values still count from the given one.", "the_layer_alone_in_rev-vdW-DF2": {"copies_by_their_bonds": {"O to 3 Ir": 12}}, "search": "The learned potential PET-MAD began 18 scans and 40 guesses with the bonds half made, tried tops in 112 further arrangements of the spectators, and refined the lowest. Another search began from a low pose of IrCp(CO)2* that DFT had relaxed. DFT tried only the lowest few paths, and a lower one may exist. Moves between sites, of the spectators too, are taken to be faster than the step.", "known_errors": ["Against 15 barriers of small molecules on Ru, Rh, Ir and NiAl, derived from measurements (three are those of functionals that match molecular beams, one of them RPBE), the mean absolute error was 0.41 eV (46% of the mean size) in rev-vdW-DF2, 0.50 (55%) in r²SCAN+rVV10, 0.35 (39%) in optB88-vdW and 0.16 (18%) in RPBE. On average rev-vdW-DF2 put the 7 from the gas 0.56 eV (77%) too low, the 5 splittings on the surface 0.29 eV (31%) too low and the 3 recombinations 0.28 eV (22%) too high. In rev-vdW-DF2, 29 differences between them of over 0.2 eV (0.87 on average) were 58% off, and 86% had the right sign. So rev-vdW-DF2 missed our pass mark (0.2 eV and 25%, with differences under 50% off and 85% right in sign). RPBE met it. Trends between faces are barely tested. No measured case had a halogen, a precursor or a large ligand, or was on Mo or a silicide.", "In all 26 whole reactions that were checked against tabulated enthalpies (of metal halides, carbonyls and RuO₄), all four methods put the way from the gaseous precursor to the film too far uphill, by a mean 1.6 to 1.9 eV a molecule (47% to 57% of the mean size). Their spread doesn't show this error, and how it's shared among the steps is unknown.", "That check is of clean faces. Among spectators only two values were checked, water's binding among O on Ru and CO's barrier to burning among O on Rh (with 0.44 of a layer, against the measured 0.5), and the mean absolute error was 0.18 eV (20% of the mean size) in rev-vdW-DF2, 0.33 (37%) in r²SCAN+rVV10, 0.18 (21%) in optB88-vdW and 0.27 (30%) in RPBE. These are too few for a pass.", "A lower arrangement may exist. A fragment that is no step's reactant has seldom had such a start.", "Of 161 random states and tops on covered faces, a search twice as long from another seed found one lower by over 0.1 eV for 29 (18%), by 1.12 eV at most, and only a higher one for 25. It found one for 1 of the 2 that had none.", "In 14 random cases with no spin in the narrower cells, VASP's r²SCAN+rVV10 gave the saddles' heights over their two ends within 0.008 eV of this program's on average (1.0% of their mean size), and 0.04 eV at worst."], "outcome": "The top is a saddle that was converged on DFT's forces, with a negative curvature along its mode. DFT relaxations from its two sides gave the structures before and after it. Those could stop at 0.05 eV/Å, so either may be a shelf and no true minimum.", "top_above_the_reactants_eV": {"covered": {"rev-vdW-DF2": 1.8, "r²SCAN+rVV10": 1.79, "optB88-vdW": 1.83, "RPBE": 1.98, "range": "0.19 eV, 10% of their mean size (0.04 eV without RPBE)"}, "clean": {"rev-vdW-DF2": 1.3, "r²SCAN+rVV10": 1.42, "optB88-vdW": 1.27, "RPBE": 1.21}}, "rise_of_the_top_from_the_clean_face_eV": {"rev-vdW-DF2": 2.41, "r²SCAN+rVV10": 2.27, "optB88-vdW": 2.45, "RPBE": 2.62, "range": "0.35 eV, 14% of their mean size (0.18 eV without RPBE)", "signs": "agree"}, "rates": {"about": "By transition-state theory, at kT/h over the highest in free energy of the top and the two sides, with no tunnelling, diffusion or count of equivalent paths. Where two fragments meet, a constant is per site, and is to be multiplied by both coverages. The adsorbate's atoms vibrate harmonically on a rigid slab, with imaginary modes and those under 50 cm⁻¹ raised to that, which understates the entropy of what is loosely bound. They leave out the layer's own vibrations and the entropy of its arrangements. The products apart have no energy here, so no rise to them is counted.", "°C": [200, 300, 400], "forward": {"rev-vdW-DF2_zero_point_change_to_the_top_eV": -0.14, "rev-vdW-DF2_prefactor_over_the_top_at_300_°C_per_s": "4.5e+12", "log10_rate_constant_per_s": {"rev-vdW-DF2": [-5.0, -1.9, 0.3], "r²SCAN+rVV10": [-5.0, -1.9, 0.3], "optB88-vdW": [-5.4, -2.2, 0.0], "RPBE": [-7.0, -3.5, -1.1], "range": [2.0, 1.6, 1.4], "range_without_RPBE": [0.4, 0.3, 0.3]}}}, "in_rev-vdW-DF2": {"apart": {"IrCp(CO)2*": "Ir to 3 Ir; C to 1 Ir (×2)", "O*": "O to 3 Ir"}, "along_the_path": {"before": {"eV_against_the_top_on_the_structures_mesh": -1.39, "parting_C8–H9_Å": 1.09, "forming_H9–O16_Å": 2.49, "bonded": "Ir to 3 Ir; C to 1 Ir (×2); O to 3 Ir"}, "top": {"eV_against_the_top_on_the_structures_mesh": 0.0, "parting_C8–H9_Å": 1.27, "forming_H9–O16_Å": 1.27, "bonded": "Ir to 3 Ir; C to 1 Ir (×2); O to 2 Ir"}, "after": {"eV_against_the_top_on_the_structures_mesh": -0.58, "parting_C8–H9_Å": 1.93, "forming_H9–O16_Å": 0.98, "bonded": "Ir to 2 Ir; C to 1 Ir (×2); O to 2 Ir"}}, "at_the_top": {"bonds_to_the_slab_Å": {"Ir1–Ir(s)": [2.7, 2.78, 3.07], "C8–Ir(s)": [2.42], "C14–Ir(s)": [1.94], "O16–Ir(s)": [2.04, 2.1]}, "own_bonds_Å": {"Ir1–C2": 2.28, "Ir1–C4": 2.24, "C2–C4": 1.44, "Ir1–C6": 2.28, "C4–C6": 1.43, "Ir1–C8": 2.28, "C6–C8": 1.46, "C8–H9": 1.27, "Ir1–C10": 2.27, "C2–C10": 1.42, "C8–C10": 1.46, "Ir1–C12": 1.86, "C12–O13": 1.15, "Ir1–C14": 2.14, "C14–O15": 1.18}, "bader_charge_e": -0.36, "bader_charges_e": {"Ir1": 0.54, "C2": -0.07, "C4": -0.08, "C6": -0.08, "C8": -0.3, "C10": -0.08, "C12": 0.97, "O13": -1.07, "C14": 0.84, "O15": -1.07, "O16": -0.82}, "work_function_eV": {"the_layer_alone": 6.26, "with_it": 5.17}, "wavenumbers_cm-1": "854i 51 61 77 88 105 119 131 167 169 268 294 307 311 339 397 423 444 468 491 520 526 555 593 634 807 833 851 853 919 935 1005 1022 1043 1094 1118 1156 1232 1269 1335 1379 1394 1833 2018 3119 3128 3138 3152", "to_the_nearest_spectators_Å": ["H7–O(l) 2.18", "O15–O(l) 2.59", "H11–O(l) 2.81"], "structure_Å": "Ir1 0.00 0.00 2.32; C2 0.60 -1.01 4.28; H3 1.13 -0.47 5.07; C4 -0.82 -1.08 4.10; H5 -1.57 -0.64 4.76; C6 -1.09 -1.89 2.96; H7 -2.09 -2.18 2.62; C8 0.17 -2.28 2.34; H9 0.35 -3.47 1.95; C10 1.20 -1.72 3.21; H11 2.27 -1.81 3.03; C12 -0.65 1.67 2.82; O13 -1.05 2.64 3.31; C14 1.97 0.79 2.05; O15 2.66 1.13 2.94; O16 0.44 -4.64 1.47; Ir(s) 0.30 -1.93 -0.05; Ir(s) -1.08 0.44 -0.11; Ir(s) 1.69 0.45 0.15; Ir(s) -0.96 -4.26 -0.05; Ir(s) 1.66 -4.30 -0.13; O(l) -3.71 -2.64 1.24; O(l) 4.37 2.04 1.21; O(l) 4.29 -2.68 1.27"}}, "notes": ["IrCp(CO)2* is bound differently on the clean face (Ir to 3 Ir; C to 1 Ir (×5)), so the two faces' values are of unlike states.", "Some of the clean face's values are from a cell of another width.", "The two faces' tops are bound in unlike ways, so their difference includes a change of path."], "doubts": ["Some of these results are doubtful; see the notes after them."], "notes_on_the_results": {"doubts": ["IrCp(CO)2* on the clean face has a ring that lies on the slab, and holds its Ir by only one carbon, so it's well on the way to splitting."]}, "run_times": ["a search for a fragment's layers with the learned potential PET-MAD (179 atoms): 2,130 s on 16 vCPUs (AMD EPYC).", "anneals by molecular dynamics, and relaxations with a learned potential, and not DFT (162 atoms): 146 s on one shared H100.", "relaxations with a learned potential, and not DFT (162 atoms): 1 s on one shared H100.", "rev-vdW-DF2 relaxation of a slab in our DFT code, 4 runs (162 atoms): 179 to 242 s each on 16 vCPUs (AMD EPYC).", "a run of our DFT code that needed more memory, 3 runs (162 to 178 atoms): 199 to 470 s each on 16 vCPUs (AMD EPYC, Intel Xeon).", "rev-vdW-DF2 single point on a slab in our DFT code, with a search for lower electronic states, 3 runs (162 to 178 atoms): 805 to 1,369 s each on 32 vCPUs (Intel Xeon).", "a search for a fragment's poses with the learned potential PET-MAD (165 atoms): 2,507 s on 16 vCPUs (AMD EPYC).", "a search for a step's saddles with the learned potential PET-MAD, 3 runs (166 to 178 atoms): 1,390 to 5,920 s each on 16 vCPUs (AMD EPYC, Intel Xeon).", "a search for a fragment's poses among spectators with the learned potential PET-MAD (177 atoms): 2,123 s on 16 vCPUs (Intel Xeon).", "rev-vdW-DF2 search for a saddle and its ends in our DFT code, with the learned potential PET-MAD choosing the steps, 2 runs (178 atoms): 3,376 to 5,415 s each on 16 vCPUs (AMD EPYC, Intel Xeon).", "r²SCAN+rVV10 single point on a slab in our DFT code, with a search for lower electronic states, 2 runs (162 to 178 atoms): 582 to 1,053 s each on 16 vCPUs (AMD EPYC, Intel Xeon).", "optB88-vdW single point on a slab in our DFT code, with a search for lower electronic states, 2 runs (162 to 178 atoms): 267 to 315 s each on 16 vCPUs (AMD EPYC).", "RPBE single point on a slab in our DFT code, with a search for lower electronic states, 2 runs (162 to 178 atoms): 204 to 453 s each on 16 vCPUs (Intel Xeon).", "rev-vdW-DF2 single point on a slab in our DFT code, with a search for lower electronic states (162 atoms): 308 s on 16 vCPUs (Intel Xeon).", "rev-vdW-DF2 force constants of an adsorbate by finite differences in our DFT code, 3 runs (178 atoms): 1,847 to 2,433 s each on 16 vCPUs (AMD EPYC, Intel Xeon)."]}